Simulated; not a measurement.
{"formula": "Cs2HgO2", "space_group": "I4/mmm", "property": "surface energy and band edges", "of": {"face": "(0 0 1)", "termination": "Cs, with O at 0.42 Å beneath it as cut"}, "method": {"name": "r²SCAN+rVV10 on a slab, with HSE06 for the band edges that are marked so", "program": "dft", "known_error": "In our tests on ten faces, ionisation energies were on average 0.4 eV off in HSE06 and 0.8 in r²SCAN, and up to 1.1 and 1.7 too low (MgO), and seven faces' affinities 0.3 and 0.4 eV off on average, and up to 0.9 and 1.2; the surface energy is untested."}, "notes": ["The cut breaks 10.6 Cs–O (2.90 Å) bonds per nm², for the two new faces together.", "The slab is bare and stoichiometric. A learned potential (PET-OMat) chose its cut and starting positions, from which r²SCAN+rVV10 relaxed it, with its middle held. A reconstruction may have been missed.", "The values leave out spin–orbit coupling.", "The remaining notes are on the crystal's structure and ground state.", "The gap in r²SCAN+rVV10 is typically 20 to 30% too narrow, by our tests."], "structure": {"cell": {"a": 4.347, "c": 14.501}, "sites": [["Cs", "4e", 0, 0, 0.3355], ["Hg", "2a", 0, 0, 0], ["O", "4e", 0, 0, 0.1354]], "relaxed_in": "r²SCAN+rVV10", "starting_structure": "a measured one from the Crystallography Open Database", "slab": {"atoms": 15, "thickness_A": 21.8, "surface_cell": {"a": 4.35, "b": 4.35, "gamma": 90.0}}}, "values": {"surface_energy_J_per_m2": 0.3, "ionisation_energy_eV": 2.78, "electron_affinity_eV": 0.33, "ionisation_energy_hse06_eV": 3.52, "electron_affinity_hse06_eV": 0.08, "tensile_surface_stress_averaged_over_directions_N_per_m": 0.8, "outer_atoms_move_out_from_slab_middle_A": {"Cs": 0.07}}, "ground_state": {"method": "r²SCAN+rVV10", "program": "dft", "energy_above_hull_meV_per_atom": 0, "magnetic_order": "none"}, "run_times": {"this_property": ["The learned potential PET-OMat, first guess at the structure, which DFT may not use (5 atoms): 13 s on 4 vCPUs (AMD EPYC).", "The learned potential PET-OMat, screening and relaxations of candidate slabs, 3 runs (at most 128 atoms): from 27 s (1 face) to 7.0 min (13 faces) on 16 vCPUs (AMD EPYC), summing to 8.0 min.", "r²SCAN+rVV10 relaxation in a fixed cell, 4 runs (cell with vacuum): from 15 s (25 atoms, 9 k-points, 4 steps) to 26 s (30 atoms, 16 k-points, 5 steps) on 16 vCPUs (AMD EPYC), summing to 78 s.", "r²SCAN+rVV10 relaxation in a fixed cell, 2 runs (16 k-points, cell with vacuum): 16 s (15 atoms, 2 steps) and 17 s (10 atoms, 4 steps) on 4 vCPUs (AMD EPYC).", "r²SCAN+rVV10 single point, 3 runs (cell with vacuum): from 14 s (25 atoms, 16 k-points) to 21 s (30 atoms, 15 k-points) on 16 vCPUs (AMD EPYC), summing to 49 s.", "r²SCAN+rVV10 single point, 9 runs: from 7 s (5 atoms, 128 k-points) to 32 s (20 atoms, 15 k-points, cell with vacuum) on 4 vCPUs (AMD EPYC), summing to 1.9 min.", "r²SCAN+rVV10 single point with band energies, 3 runs (cell with vacuum): from 12 s (15 atoms, 25 k-points, bands at 23 k-points) to 39 s (30 atoms, 15 k-points, bands at 32 k-points) on 16 vCPUs (AMD EPYC), summing to 82 s.", "r²SCAN+rVV10 single point with band energies, 2 runs (5 atoms, bands at 1 k-point): 5 s (64 k-points) and 5 s (75 k-points) on 4 vCPUs (AMD EPYC).", "HSE06 single point with band energies (5 atoms, 64 k-points, bands at 1 k-point): 7 s on 16 vCPUs (AMD EPYC).", "HSE06 single point, 3 runs (cell with vacuum): from 12 s (10 atoms, 9 k-points) to 28 s (20 atoms, 9 k-points) on 16 vCPUs (AMD EPYC), summing to 61 s.", "Together these used 3.6 vCPU-hours.", "These runs were for 3 cuts of its faces together."]}}